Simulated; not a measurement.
{"formula": "CrVO2Cl2", "space_group": "Pmm2", "property": "effective masses", "method": {"name": "r²SCAN+U+rVV10 without spin–orbit coupling or phonons, as the bare bands' conductivity masses, averaged over each edge's carriers at 300 K", "program": "The DFT code and BoltzTraP2 26.3.1"}, "notes": ["The layers lie in the ab plane.", "A carrier's mass is the harmonic mean over directions.", "The distance to the next band is the least at one k-point, among the states within 0.1 eV of the edge.", "A density-of-states mass is that of one band with both spins which would hold as many carriers.", "The moments are held in their order, which a real crystal may have lost at 300 K. Another order, even of nearly the same energy, can halve or double a heavy mass.", "These masses can depend strongly on the U, and with the same U two codes differed by a quarter in one of our tests. Real carriers in such a crystal may hop as small polarons, which are left out.", "The remaining notes are on the crystal's structure and ground state.", "In our tests on oxides, the gap in r²SCAN with a U missed measured ones by 0.5 eV on average, and was about as often too wide as too narrow.", "r²SCAN+U+rVV10 can choose the wrong magnetic order, or give one to a crystal that really has none."], "caution": "Some of these results are doubtful; see the notes after them.", "values": {"electron_mass_mₑ": 5.1, "electron_masses_by_direction_mₑ": {"along b": 3.5, "along a": 3.6, "along c": 32}, "electron_mass_within_layers_mₑ": 3.6, "electron_density_of_states_mass_mₑ": 5.8, "effective_density_of_conduction_states_at_300_K_per_cm3": 3.5e+20, "distance_to_the_next_conduction_band_of_its_spin_eV": 0.68, "distance_to_the_conduction_bottom_of_the_other_spin_eV": 0.04, "hole_mass_mₑ": 5.9, "hole_masses_by_direction_mₑ": {"along a": 2.4, "along b": 17, "along c": 35}, "hole_mass_within_layers_mₑ": 4.2, "hole_density_of_states_mass_mₑ": 9.8, "effective_density_of_valence_states_at_300_K_per_cm3": 7.7e+20, "distance_to_the_next_valence_band_of_its_spin_eV": 0.0, "distance_to_the_valence_top_of_the_other_spin_eV": 0.05}, "structure": {"cell": {"a": 3.241, "b": 3.821, "c": 7.796}, "sites": [["Cr", "1a", 0, 0, 0], ["V", "1d", 0.5, 0.5, 0.2243], ["O", "1b", 0, 0.5, 0.0573], ["O", "1c", 0.5, 0, 0.1591], ["Cl", "1b", 0, 0.5, 0.4451], ["Cl", "1c", 0.5, 0, 0.7851]], "relaxed_in": "r²SCAN+U+rVV10 (U = 1 eV on Cr and 1 eV on V)", "starting_structure": "a calculated one from the Open Quantum Materials Database"}, "ground_state": {"method": "r²SCAN+U+rVV10", "program": "dft", "energy_above_hull_meV_per_atom": 20, "magnetic_order": "ferrimagnetic"}, "notes_on_the_results": {"notes": ["The gap of these bands, 1.56 eV, is well under HSE06's, 3.01, but HSE06 can overstate the gaps of such compounds, so either may be the nearer.", "The magnetic cell is twice as large as the crystal's primitive cell. That folds the bands, so the next band can be the same one, brought from another wavevector."], "on_the_method": {"known_error": "We have no test on magnets or on bands as narrow as its electrons' and holes', whose masses depend strongly on the functional and the U, and whose real carriers often hop as small polarons."}}, "run_times": {"this_property": ["r²SCAN+U+rVV10 single point with band energies, 6 runs (12 atoms, 192 k-points, spin-polarised): from 11 s (bands at 2 k-points) to 79 s (bands at 320 k-points) on 16 vCPUs (Intel Xeon), summing to 4.5 min.", "BoltzTraP2, band interpolation and Boltzmann transport (12 atoms, 7 bands, 556 irreducible k-points): 6 s on 4 vCPUs (Intel Xeon).", "Together these used 72 vCPU-minutes."]}}